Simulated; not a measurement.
{"formula": "Zr3NiRu2", "space_group": "P4/mmm", "property": "relaxed structure and formation energy", "method": {"name": "r²SCAN", "program": "dft", "known_error": "On magnetic metals in our tests, it missed measured formation enthalpies by 0.08 eV per atom and volumes by 2% on average. Its competing phases and elements may have used any of our builds. Put on one zero, their energies agreed within 0.13 meV per atom in nine of ten, but about one magnetic run in fifty ended in another state."}, "notes": ["A learned potential took the relaxation's first steps, and DFT finished it. No distortion of lower symmetry was looked for, except any that an order of spins or orbitals brings, so the crystal may be unstable against one.", "The hull is built from a list of measured and predicted phases of these elements, in the same method. Most of those were relaxed by a learned potential and then loosely by DFT, which in a few left the potential's cell as it was.", "In our tests the cohesive energies of 22 transition metals missed by 0.4 eV per atom on average, and a compound carries its elements' errors in proportion.", "The states at the Fermi level are averaged over about 0.1 eV.", "A label such as Zr1 counts that element's sites, in the structure's order.", "The formation energy is relative to ω-Zr (lower in r²SCAN than its usual form), ferromagnetic fcc Ni and hcp Ru.", "Our list of phases has no other structure of this formula, so none was compared."], "caution": "Some of these results are doubtful; see the notes after them.", "structure": {"cell": {"a": 3.247, "c": 9.69}, "sites": [["Zr", "1a", 0, 0, 0], ["Zr", "2g", 0, 0, 0.3371], ["Ni", "1d", 0.5, 0.5, 0.5], ["Ru", "2h", 0.5, 0.5, 0.1689]], "relaxed_in": "r²SCAN", "before_relaxation": {"source": "a calculated one from the Alexandria database", "space_group": "P4/mmm", "cell": {"a": 3.247, "c": 9.869}, "sites": [["Zr", "1a", 0, 0, 0], ["Zr", "2g", 0, 0, 0.3368], ["Ni", "1d", 0.5, 0.5, 0.5], ["Ru", "2h", 0.5, 0.5, 0.1683]]}}, "values": {"formation_energy_eV_per_atom": -0.575, "energy_above_hull_meV_per_atom": 57, "cohesive_energy_eV_per_atom": 6.29, "band_gap_eV": 0.0, "states_at_fermi_level_per_eV_per_atom": 0.38, "unenhanced_sommerfeld_coefficient_mJ_per_K2_per_mol_of_atoms": 0.9, "density_g_per_cm3": 8.69, "volume_Å3_per_atom": 17.03, "magnetic_order": "antiferromagnetic", "kind_of_order_is_decided_in_this_method": true, "net_moment_μB_per_formula_unit": 0.0, "dimensions_of_bonding": 3, "is_polar": false, "nearest_neighbours_Å": {"Zr–Ni": 2.79, "Zr–Ru": 2.82}, "neighbours": {"Zr1": "8 Ru at 2.82 Å and 6 Zr (4 at 3.25 and 2 at 3.27 Å)", "Zr2": "4 Ni at 2.79 Å, 4 Ru at 2.82 Å and 6 Zr (1 at 3.16, 4 at 3.25 and 1 at 3.27 Å)", "Ni": "8 Zr at 2.79 Å, 2 Ru at 3.21 Å and 4 Ni at 3.25 Å", "Ru": "8 Zr at 2.82 Å, 1 Ni at 3.21 Å and 5 Ru (4 at 3.25 and 1 at 3.27 Å)"}, "lowest_mixture_of_other_formulas": [{"formula": "ZrRu", "space_group": "Pm-3m", "share_of_atoms": 0.667, "formation_energy_eV_per_atom": -0.72, "structure_is_from": "the Materials Project"}, {"formula": "ZrNi", "space_group": "Cmcm", "share_of_atoms": 0.333, "formation_energy_eV_per_atom": -0.456, "structure_is_from": "the Materials Project"}], "energy_above_that_mixture_meV_per_atom": 57}, "notes_on_the_results": {"notes": ["Only some starts reach its moments, and DFT often gives such a metal moments that the real one lacks, so this one's may not be real."]}, "run_times": {"relaxation_and_ground_state": ["The learned potential PET-OMat, first guess at the structure, which DFT may not use (6 atoms): 11 s on 4 vCPUs (AMD EPYC).", "r²SCAN single point, 17 runs: from 4 s (6 atoms, 324 k-points, light settings) to 67 s (12 atoms, 192 k-points, spin-polarised, light settings) on 4 vCPUs (AMD EPYC), summing to 5.7 min.", "r²SCAN single point, 4 runs (spin-polarised): from 14 s (24 atoms, 81 k-points, light settings) to 45 s (24 atoms, 256 k-points) on 16 vCPUs (AMD EPYC), summing to 95 s.", "r²SCAN relaxation, 10 runs: from 8 s (6 atoms, 864 k-points, 5 steps) to 41 s (24 atoms, 121 k-points, spin-polarised, 5 steps) on 16 vCPUs (AMD EPYC), summing to 3.1 min.", "r²SCAN single point with band energies (12 atoms, 512 k-points, bands at 127 k-points, spin-polarised): 32 s on 16 vCPUs (AMD EPYC).", "Together these used 1.8 vCPU-hours."]}}